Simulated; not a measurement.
{"formula": "BaZn3F9", "space_group": "P6/mmm", "property": "a calculation that gave no result", "of": {"calculation": "the spins' linear response", "settings": {"transition": "Curie", "functional": "r2SCAN"}}, "method": {"name": "the spins' linear response, for the crystal as relaxed in r²SCAN", "program": "dft"}, "notes": ["The remaining notes are on the crystal's structure and ground state.", "Without a U, r²SCAN can turn an insulating oxide or halide with moments into a metal.", "r²SCAN can give a metal moments that are too large, or that the real one lacks, and can choose the wrong order."], "caution": "The crystal's structure or ground state is in some doubt; see the notes after the results.", "structure": {"cell": {"a": 7.319, "c": 3.859}, "sites": [["Ba", "1a", 0, 0, 0], ["Zn", "3g", 0.5, 0, 0.5], ["F", "3f", 0.5, 0, 0], ["F", "6m", 0.1907, 0.3814, 0.5]], "relaxed_in": "r²SCAN", "starting_structure": "a calculated one from the Alexandria database"}, "ground_state": {"method": "r²SCAN", "program": "dft", "energy_above_hull_meV_per_atom": 100, "magnetic_order": "ferromagnetic", "kind_of_order_is_decided_in_this_method": false}, "notes_on_the_results": {"notes": ["The calculation in r²SCAN gave no ordering temperature. In this calculation the moments die, so there is nothing to couple.", "The remaining notes are on the crystal's structure and ground state.", "The magnetic order is undecided, since no order with opposed spins was tried.", "The ground state's Fermi level lies about 0.4 eV below a gap of about 4.4 eV, with 1 hole between them for every 13 atoms."]}, "run_times": {"this_calculation": ["r²SCAN single point (13 atoms, 112 k-points, spin-polarised, light settings): 12 s on 4 vCPUs (Intel Xeon)."]}}